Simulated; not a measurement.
{"formula": "Nb4Rh3Ir", "space_group": "Pmmm", "property": "Bader charges", "method": {"name": "r²SCAN, with Bader's analysis of the density", "program": "our DFT code", "known_error": "In our tests on over 100 crystals, our DFT code's and VASP's mean charges of an element differed by 0.01 e in the median, and by about 0.3 e at most, in perchlorates, where our DFT code's match a calculation with all the electrons."}, "notes": ["Sites are numbered by element in the order of the structure's list, and are given only where an element's atoms differ by 0.05 e or more.", "A Bader charge is not an oxidation state: in a salt it's usually smaller, and in an alloy it also counts how the atoms share the space.", "Our own script averages the atoms' charges, and gives any maximum of the density on a bond between two like atoms of a non-metal or metalloid to those atoms.", "Electrons between the atoms, as in an electride, count as an atom's unless the density has a maximum there.", "The values leave out spin–orbit coupling."], "values": {"mean_charges_e": {"Nb": 1.08, "Rh": -1.01, "Ir": -1.31}, "charges_of_unlike_sites_e": {"Nb1": 1.04, "Nb2": 1.12}, "mean_basin_volumes_Å3": {"Nb": 13.4, "Rh": 17.6, "Ir": 19.2}}, "structure": {"cell": {"a": 2.852, "b": 3.856, "c": 11.41}, "sites": [["Nb", "2q", 0, 0, 0.1256], ["Nb", "2q", 0, 0, 0.3763], ["Rh", "1f", 0.5, 0.5, 0], ["Rh", "2t", 0.5, 0.5, 0.2489], ["Ir", "1h", 0.5, 0.5, 0.5]], "relaxed_in": "r²SCAN", "starting_structure": "a calculated one from the Alexandria database"}, "ground_state": {"method": "r²SCAN", "program": "our DFT code", "energy_above_hull_meV_per_atom": 45, "magnetic_order": "none"}, "run_times": {"this_property": ["Our DFT code, r²SCAN single point with Bader charges (8 atoms, 648 k-points): 59 s on 4 vCPUs (Intel Xeon)."]}}